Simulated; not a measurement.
{"subject": "Diffusion of Mo along the coincidence interface of Cu(111) with Si-terminated 3C-SiC(111)", "series": ["Solutes and the host's own atoms diffusing along the coincidence interface of Cu(111) with Si-terminated 3C-SiC(111), in which the moving element changes", "Diffusion of Mo along interfaces of Cu (fcc), in which the liner or cap changes"], "method": "Plane-wave PAW r²SCAN, at a cutoff of 450 eV, with no spin–orbit coupling, zero-point energy, tunnelling or entropy. The periodic cell has 163 sites and one defect, 9.1 Å from its images. Its size is fixed, as are the atoms at its second interface, 14.4 Å away through the Cu and 10.3 Å on the other side. The perfect crystal's cell has 108 sites, and meshes that are about as dense. A learned potential proposed the defect's forms and the hops between them, some of several atoms at once, from 4.5 Å into the Cu, where heights are negative, to 1.0 Å beyond the interface. The guest wasn't tried on the sites of the SiC or inside that, where it may lie lower. An optimiser of ours then relaxed on r²SCAN's forces the forms that might be lowest, and the forms and saddles of the lowest routes, aiming at 0.03 eV/Å, on 6 k-points and with a Gaussian smearing of 0.25 eV. It passed by those of the host's hops that the potential, corrected by the case's DFT results, put about 0.3 eV or more under their route's top. For some lesser hop it found only a path that stays under the route's top, and no saddle. Hops in which atoms pass from site to site in a ring round the cell were left out. Each relaxed hop was traced from end to end, in steps that move no atom by more than about 1 Å, so a short one may have no points but its ends and its top. No frequencies were calculated. Each energy is a single point on 34 k-points, with a search for lower electronic states, extrapolated from a smearing of 0.15 eV. There the program solves a few k-points and interpolates to the rest, and the search's trials take a coarser mesh. The other methods are such single points on r²SCAN's deciding structures, on 34 k-points, scaled to their own volume of Cu: PBEsol (390 eV, lengths × 0.9964) and RPBE (390 eV, lengths × 1.0269). Lengths, charges and moments are r²SCAN's. A route is a chain of hops that carries Mo on without end, at least partly along the named direction, and its migration barrier is its highest point over that defect's lowest form. A guest and its vacancy or extra atom travel together, within about half the cell's width, so routes on which they part are left out. Each activation energy counts from the lowest state in its own cell, so where the interface binds the mover it can have a higher one than the crystal and still carry more. An activation energy adds the cost of forming that defect from the lowest state of Mo in the same cell, with the host's atoms taken from or given to the perfect crystal.", "known_errors": "In random cases without a gap, a second search, twice as hard and on another potential, changed the easiest direction's value by 0.03 eV on average (2% of the mean value), and by over 0.1 eV in 4 of 32, and the other direction's by 0.02 eV on average (1% of the mean value), and by over 0.1 eV in 3 of 32. In tests, mostly of metals' grain boundaries, a new search in a cell of about twice the area changed the easiest direction's value by 0.15 eV on average (8% of the mean value), and by over 0.1 eV in 7 of 12, and the other direction's by 0.13 eV on average (6% of the mean value), and by over 0.1 eV in 3 of 11. One ordered boundary or interface at 0 K isn't a real one, which is more disordered and has many routes.", "lab_check": "This sort missed its lab check, of activation energies along wires' interfaces. Differences between liners or caps were off by 0.39 eV, or 128% of their measured size. Real liners and caps are often amorphous, and ours are crystals.", "clean_interface": {"method": "r²SCAN", "surface_cells_of_wire_and_partner": [13, 9], "angle_between_their_shortest_lattice_vectors_deg": 13.9, "wire_strain_percent": 0, "partner_principal_strains_percent": [-1.4, -1.4], "wire_thickness_A": 14.4, "partner_thickness_A": 10.3, "wire_atoms_in_a_full_layer": 13, "wire_atoms_added_at_the_interface": 0, "wires_outer_layers": [{"atoms": 13, "spacing_from_the_partners_first_layer_A": 2.2}], "pairs_across_the_interface": {"Cu-C": {"shortest_A": 2.81}, "Cu-Si": {"shortest_A": 2.33, "within_2.92_A": {"pairs_per_nm2": 26.4, "mean_A": 2.55}}}, "work_of_separation_J_m2": 3.3, "work_of_parting_one_layer_within_the_wire_J_m2": 2.95, "found_by": "learned potentials' searches over translations and the number of the wire's atoms, with the lowest forms relaxed in r²SCAN. The orientation and termination were chosen, and the interface was kept sharp."}, "in_the_perfect_crystal": [{"defect": "Mo on a site", "searched": {"PET-MAD": {"starts": 5, "forms": 1}, "r²SCAN": {"forms": 1}}, "forms": [{"form": "A", "Mo": {"neighbours_A": {"Cu": [2.57, 2.57, 2.57, 2.57, 2.57, 2.57, 2.57, 2.57, 2.57, 2.57, 2.57, 2.57]}, "next_atom_beyond_those_A": 3.57, "Voronoi_volume_A3": 12.0, "from_the_nearest_Cu_site_A": 0.0, "Bader_charge_e": 0.55, "moment_muB": 0.0}, "over_the_lowest_form_eV": {"r²SCAN": 0.0}}], "lowest_form_over_the_lowest_state_of_Mo_here_eV": {"r²SCAN": 0.0, "PBEsol": 0.0, "RPBE": 0.0}}, {"defect": "Mo in place of Cu, with one Cu vacancy", "searched": {"PET-MAD": {"starts": 20, "forms": 6, "paths": 9}, "r²SCAN": {"forms": 6, "paths": 2}}, "forms": [{"form": "A", "Mo": {"neighbours_A": {"Cu": [2.56, 2.57, 2.57, 2.57, 2.57, 2.57, 2.57, 2.58, 2.58, 2.58, 2.58, 2.58]}, "next_atom_beyond_those_A": 3.56, "Voronoi_volume_A3": 12.1, "from_the_nearest_Cu_site_A": 0.02, "Bader_charge_e": 0.55, "moment_muB": 0.0}, "emptiest_Cu_site_before_it_was_emptied": {"neighbours_A": {"Cu": [2.53, 2.53, 2.53, 2.53, 2.53, 2.53, 2.53, 2.53, 2.53, 2.53, 2.53, 2.53]}, "next_atom_beyond_those_A": 3.58, "Voronoi_volume_A3": 11.4}, "nearest_atom_to_that_site_now_A": 2.47, "Mo_to_that_A": 4.36, "over_the_lowest_form_eV": {"r²SCAN": 0.0}}, {"form": "B", "Mo": {"neighbours_A": {"Cu": [2.56, 2.57, 2.57, 2.57, 2.57, 2.57, 2.57, 2.57, 2.57, 2.57, 2.57, 2.57]}, "next_atom_beyond_those_A": 3.57, "Voronoi_volume_A3": 12.0, "from_the_nearest_Cu_site_A": 0.0, "Bader_charge_e": 0.54, "moment_muB": 0.08}, "emptiest_Cu_site_before_it_was_emptied": {"neighbours_A": {"Cu": [2.53, 2.53, 2.53, 2.53, 2.53, 2.53, 2.53, 2.53, 2.53, 2.53, 2.53, 2.53]}, "next_atom_beyond_those_A": 3.58, "Voronoi_volume_A3": 11.4}, "nearest_atom_to_that_site_now_A": 2.49, "Mo_to_that_A": 3.58, "over_the_lowest_form_eV": {"r²SCAN": 0.06}}, {"form": "C", "Mo": {"neighbours_A": {"Cu": [2.53, 2.53, 2.53, 2.53, 2.57, 2.57, 2.61, 2.61, 2.61, 2.61, 2.63]}, "next_atom_beyond_those_A": 3.44, "Voronoi_volume_A3": 13.1, "from_the_nearest_Cu_site_A": 0.12, "Bader_charge_e": 0.58, "moment_muB": 0.87}, "emptiest_Cu_site_before_it_was_emptied": {"neighbours_A": {"Cu": [2.53, 2.53, 2.53, 2.53, 2.53, 2.53, 2.53, 2.53, 2.53, 2.53, 2.53, 2.53]}, "next_atom_beyond_those_A": 3.58, "Voronoi_volume_A3": 11.4}, "nearest_atom_to_that_site_now_A": 2.4, "Mo_to_that_A": 2.4, "over_the_lowest_form_eV": {"r²SCAN": 0.06}}, {"form": "D", "Mo": {"neighbours_A": {"Cu": [2.56, 2.57, 2.57, 2.57, 2.57, 2.57, 2.58, 2.58, 2.58, 2.58, 2.59, 2.6]}, "next_atom_beyond_those_A": 3.56, "Voronoi_volume_A3": 12.1, "from_the_nearest_Cu_site_A": 0.02, "Bader_charge_e": 0.56, "moment_muB": 0.46}, "emptiest_Cu_site_before_it_was_emptied": {"neighbours_A": {"Cu": [2.53, 2.53, 2.53, 2.53, 2.53, 2.53, 2.53, 2.53, 2.53, 2.53, 2.53, 2.53]}, "next_atom_beyond_those_A": 3.58, "Voronoi_volume_A3": 11.4}, "nearest_atom_to_that_site_now_A": 2.43, "Mo_to_that_A": 5.03, "over_the_lowest_form_eV": {"r²SCAN": 0.07}}], "lowest_form_over_the_lowest_state_of_Mo_here_eV": {"r²SCAN": 1.12, "PBEsol": 1.21, "RPBE": 0.97}, "main_hops": [{"hop": 1, "between_forms": ["C", "C"], "atoms_that_move_A": [["Mo", 2.28]], "Mo_at_the_top": {"neighbours_A": {"Cu": [2.43, 2.43, 2.43, 2.44, 2.75, 2.76, 2.76, 2.76]}, "next_atom_beyond_those_A": 3.27, "Voronoi_volume_A3": 15.1, "Bader_charge_e": 0.64, "moment_muB": 1.7}, "top_over_its_two_ends_eV": {"r²SCAN": [0.79, 0.79]}, "top_over_the_lowest_form_eV": {"r²SCAN": 0.86}}], "lowest_route_in_any_direction": {"hops_in_a_repeat": 5, "repeat_A": 2.53, "highest_hop": 1, "migration_barrier_eV": {"r²SCAN": 0.86, "PBEsol": 0.96, "RPBE": 0.91}}}, {"defect": "Mo as an interstitial, or on a site beside an interstitial Cu atom", "not_calculated": "The learned potential put this defect's forms, and any routes that it found, over 1 eV above another's."}], "at_the_interface": [{"defect": "Mo on a site", "searched": {"PET-MAD": {"starts": 26, "forms": 10}, "r²SCAN": {"forms": 1}}, "forms": [{"form": "A", "Mo": {"height_A": -0.78, "neighbours_A": {"C": [2.46], "Cu": [2.56, 2.57, 2.58, 2.62, 2.63, 2.66, 2.74, 2.75, 2.8], "Si": [2.57, 2.59, 2.68]}, "next_atom_beyond_those_A": 3.71, "Voronoi_volume_A3": 12.7, "from_the_nearest_Cu_site_A": 0.39, "Bader_charge_e": 0.52, "moment_muB": -0.0}, "over_the_lowest_form_eV": {"r²SCAN": 0.0}}], "lowest_form_over_the_lowest_state_of_Mo_here_eV": {"r²SCAN": 0.0, "PBEsol": 0.0, "RPBE": 0.0}}, {"defect": "Mo in place of Cu, with one Cu vacancy", "searched": {"PET-MAD": {"starts": 240, "forms": 209, "paths": 229}, "r²SCAN": {"forms": 29, "paths": 13, "further_tops_looked_at": 2}}, "forms": [{"form": "A", "Mo": {"height_A": -0.78, "neighbours_A": {"C": [2.46], "Cu": [2.55, 2.58, 2.63, 2.64, 2.66, 2.67, 2.73, 2.75, 2.78], "Si": [2.56, 2.6, 2.69]}, "next_atom_beyond_those_A": 3.71, "Voronoi_volume_A3": 12.9, "from_the_nearest_Cu_site_A": 0.37, "Bader_charge_e": 0.53, "moment_muB": -0.0}, "emptiest_Cu_site_before_it_was_emptied": {"height_A": -1.07, "neighbours_A": {"Cu": [2.47, 2.51, 2.51, 2.54, 2.55, 2.56, 2.57, 2.57, 2.58], "Si": [2.6, 2.74]}, "next_atom_beyond_those_A": 3.11, "Voronoi_volume_A3": 12.4}, "nearest_atom_to_that_site_now_A": 2.2, "Mo_to_that_A": 4.69, "over_the_lowest_form_eV": {"r²SCAN": 0.0}}, {"form": "B", "Mo": {"height_A": -0.8, "neighbours_A": {"C": [2.47], "Cu": [2.51, 2.54, 2.69, 2.7, 2.71, 2.71, 2.72, 2.83], "Si": [2.56, 2.62, 2.67]}, "next_atom_beyond_those_A": 3.56, "Voronoi_volume_A3": 14.3, "from_the_nearest_Cu_site_A": 0.4, "Bader_charge_e": 0.56, "moment_muB": 0.32}, "emptiest_Cu_site_before_it_was_emptied": {"height_A": -1.07, "neighbours_A": {"Cu": [2.47, 2.51, 2.51, 2.54, 2.55, 2.56, 2.57, 2.57, 2.58], "Si": [2.6, 2.74]}, "next_atom_beyond_those_A": 3.11, "Voronoi_volume_A3": 12.4}, "nearest_atom_to_that_site_now_A": 2.26, "Mo_to_that_A": 2.3, "over_the_lowest_form_eV": {"r²SCAN": 0.02}}, {"form": "C", "Mo": {"height_A": -0.79, "neighbours_A": {"C": [2.47], "Cu": [2.5, 2.62, 2.62, 2.63, 2.69, 2.74, 2.76, 2.77], "Si": [2.57, 2.58, 2.7]}, "next_atom_beyond_those_A": 3.7, "Voronoi_volume_A3": 14.0, "from_the_nearest_Cu_site_A": 0.36, "Bader_charge_e": 0.55, "moment_muB": 0.25}, "emptiest_Cu_site_before_it_was_emptied": {"height_A": -1.0, "neighbours_A": {"Cu": [2.47, 2.52, 2.52, 2.54, 2.56, 2.58, 2.6, 2.62, 2.62], "Si": [2.57, 2.69, 3.07], "C": [2.81]}, "next_atom_beyond_those_A": 3.63, "Voronoi_volume_A3": 12.4}, "nearest_atom_to_that_site_now_A": 2.35, "Mo_to_that_A": 2.55, "over_the_lowest_form_eV": {"r²SCAN": 0.04}}, {"form": "D", "Mo": {"height_A": -0.76, "neighbours_A": {"C": [2.45], "Cu": [2.56, 2.58, 2.58, 2.6, 2.61, 2.65, 2.72, 2.73], "Si": [2.58, 2.58, 2.63]}, "next_atom_beyond_those_A": 3.69, "Voronoi_volume_A3": 13.0, "from_the_nearest_Cu_site_A": 0.45, "Bader_charge_e": 0.5, "moment_muB": 0.0}, "emptiest_Cu_site_before_it_was_emptied": {"height_A": -3.16, "neighbours_A": {"Cu": [2.51, 2.52, 2.52, 2.52, 2.52, 2.52, 2.53, 2.55, 2.55, 2.56, 2.6, 2.62]}, "next_atom_beyond_those_A": 3.48, "Voronoi_volume_A3": 11.6}, "nearest_atom_to_that_site_now_A": 2.28, "Mo_to_that_A": 3.01, "over_the_lowest_form_eV": {"r²SCAN": 0.38}}, {"form": "E", "Mo": {"height_A": -2.97, "neighbours_A": {"Cu": [2.53, 2.53, 2.56, 2.56, 2.57, 2.6, 2.6, 2.66, 2.68, 2.68, 2.69]}, "next_atom_beyond_those_A": 3.24, "Voronoi_volume_A3": 13.6, "from_the_nearest_Cu_site_A": 0.22, "Bader_charge_e": 0.6, "moment_muB": 0.63}, "emptiest_Cu_site_before_it_was_emptied": {"height_A": -1.0, "neighbours_A": {"Cu": [2.47, 2.52, 2.52, 2.54, 2.56, 2.58, 2.6, 2.62, 2.62], "Si": [2.57, 2.69, 3.07], "C": [2.81]}, "next_atom_beyond_those_A": 3.63, "Voronoi_volume_A3": 12.4}, "nearest_atom_to_that_site_now_A": 2.32, "Mo_to_that_A": 2.39, "over_the_lowest_form_eV": {"r²SCAN": 1.15}}], "lowest_form_over_the_lowest_state_of_Mo_here_eV": {"r²SCAN": 0.95, "PBEsol": 1.07, "RPBE": 0.87}, "main_hops": [{"hop": 1, "between_forms": ["one that isn't listed", "one that isn't listed"], "atoms_that_move_A": [["Cu", 2.33]], "Cu_at_the_top": {"height_A": -1.0, "neighbours_A": {"Cu": [2.33, 2.35, 2.41], "Si": [2.39]}, "next_atom_beyond_those_A": 2.67, "Voronoi_volume_A3": 15.5, "Bader_charge_e": -0.01, "moment_muB": 0.01}, "top_over_the_lowest_form_eV": {"r²SCAN": 1.78}}, {"hop": 2, "between_forms": ["one that isn't listed", "one that isn't listed"], "atoms_that_move_A": [["Mo", 2.74]], "Mo_at_the_top": {"height_A": -2.02, "neighbours_A": {"Cu": [2.46, 2.47, 2.48, 2.53, 2.68, 2.69, 2.76, 2.81]}, "next_atom_beyond_those_A": 3.17, "Voronoi_volume_A3": 15.4, "Bader_charge_e": 0.63, "moment_muB": 1.6}, "top_over_the_lowest_form_eV": {"r²SCAN": 1.86}}, {"hop": 3, "between_forms": ["E", "D"], "atoms_that_move_A": [["Mo", 2.81]], "Mo_at_the_top": {"height_A": -2.04, "neighbours_A": {"Cu": [2.45, 2.46, 2.48, 2.49, 2.67, 2.68, 2.77, 2.78]}, "next_atom_beyond_those_A": 3.11, "Voronoi_volume_A3": 15.5, "Bader_charge_e": 0.64, "moment_muB": 1.6}, "top_over_its_two_ends_eV": {"r²SCAN": [0.71, 1.49]}, "top_over_the_lowest_form_eV": {"r²SCAN": 1.87}}], "lowest_route_along_[-101]": {"highest_hop": 3, "migration_barrier_eV": {"r²SCAN": 1.87, "PBEsol": 1.95, "RPBE": 1.86}}, "lowest_route_along_[1-21]": {"highest_hop": 3, "migration_barrier_eV": {"r²SCAN": 1.87, "PBEsol": 1.95, "RPBE": 1.86}}}, {"defect": "Mo as an interstitial, or on a site beside an interstitial Cu atom", "not_calculated": "The learned potential put this defect's forms, and any routes that it found, over 1 eV above another's."}], "result": {"in the perfect crystal": {"carried_in_r²SCAN_by": "Mo in place of Cu, with one Cu vacancy", "activation_energy_eV": {"r²SCAN": 1.97, "PBEsol": 2.17, "RPBE": 1.87}}, "along [-101]": {"carried_in_r²SCAN_by": "Mo in place of Cu, with one Cu vacancy", "activation_energy_eV": {"r²SCAN": 2.81, "PBEsol": 3.02, "RPBE": 2.73}}, "along [1-21]": {"carried_in_r²SCAN_by": "Mo in place of Cu, with one Cu vacancy", "activation_energy_eV": {"r²SCAN": 2.81, "PBEsol": 3.02, "RPBE": 2.73}}, "segregation_energy_eV_negative_if_bound": {"r²SCAN": -1.28, "PBEsol": -1.25, "RPBE": -1.18}, "easiest_top_over_the_lowest_state_in_the_perfect_crystal_eV": {"r²SCAN": 1.53, "PBEsol": 1.77, "RPBE": 1.55}, "easiest_direction_less_the_perfect_crystal_eV": {"r²SCAN": 0.84, "PBEsol": 0.85, "RPBE": 0.85}, "agreement": "The methods agree on the sign. In r²SCAN, PBEsol and RPBE the activation energy is higher along the interface. They span 0.01 eV, or 1% of the largest.", "with_the_segregation_energy_counted": {"about": "That difference plus the segregation energy is the change in the activation energy of the flux of Mo, while it's dilute and in equilibrium with the perfect crystal. A strongly bound one soon fills its sites, and then gains less.", "easiest_direction_less_the_perfect_crystal_eV": {"r²SCAN": -0.44, "PBEsol": -0.41, "RPBE": -0.33}, "agreement": "The methods agree on the sign. In r²SCAN, PBEsol and RPBE that flux has a lower activation energy along the interface. They span 0.11 eV, or 25% of the largest."}, "log10_rates": {"about": "The common logarithm of (kT/h) exp(−E/kT), per second, with that activation energy as E. The prefactor is assumed, and entropies and correlation are left out, so it may be off by a few powers of ten.", "at_100_C": {"easiest direction": {"r²SCAN": -25.1, "PBEsol": -27.9, "RPBE": -24.0, "spread": 3.9}, "perfect crystal": {"r²SCAN": -13.7, "PBEsol": -16.4, "RPBE": -12.4, "spread": 4.0}}, "at_400_C": {"easiest direction": {"r²SCAN": -7.9, "PBEsol": -9.5, "RPBE": -7.3, "spread": 2.2}, "perfect crystal": {"r²SCAN": -1.6, "PBEsol": -3.1, "RPBE": -0.9, "spread": 2.2}}}}, "structures": {"of": "Mo in place of Cu, with one Cu vacancy, at the interface, relaxed in r²SCAN", "cell_A": [[8.8487, 2.1895, 0.0], [-6.3205, 6.5684, 0.0], [0.0, 0.0, 24.6907]], "interface_at_z_A": 12.35, "symbols": "Si Si Si Si Si Si Si Si Si C C C C C C C C C Cu Cu Cu Cu Cu Cu Cu Cu Cu Cu Cu Cu Cu Si Si Si Si Si Si Si Si Si C C C C C C C C C Si Si Si Si Si Si Si Si Si C C C C C C C C C Si Si Si Si Si Si Si Si Si C C C C C C C C C Cu Cu Cu Cu Cu Cu Cu Cu Cu Cu Cu Cu Cu Cu Cu Cu Cu Cu Cu Cu Cu Cu Cu Cu Cu Cu Cu Cu Cu Cu Cu Cu Cu Cu Cu Cu Cu Cu Cu Cu Cu Cu Cu Cu Cu Cu Cu Cu Cu Cu Cu Cu Cu Cu Cu Cu Cu Cu Cu Cu Cu Cu Cu Cu Cu Cu Cu Cu Cu Cu Cu Cu Cu Cu Cu Cu Mo", "lowest_form_A": [[-2.1, 2.19, 21.06], [-6.31, 6.56, 21.04], [0.85, 2.91, 21.06], [-4.21, 4.38, 21.06], [-3.35, 7.3, 21.06], [3.8, 3.65, 21.06], [-1.25, 5.11, 21.08], [5.92, 1.46, 21.06], [1.69, 5.83, 21.06], [-0.83, 3.4, 21.69], [1.28, 1.2, 21.67], [2.11, 4.13, 21.62], [-2.94, 5.59, 21.69], [4.23, 1.94, 21.62], [5.06, 4.87, 21.62], [0.01, 6.33, 21.69], [7.19, 2.69, 21.67], [2.94, 7.06, 21.67], [5.03, 4.46, 23.58], [3.69, 6.58, 23.55], [-6.31, 6.56, 23.5], [-1.25, 2.24, 23.5], [-2.57, 4.43, 23.49], [-3.74, 6.54, 23.5], [1.32, 2.08, 23.55], [-0.01, 4.31, 23.49], [-1.18, 6.58, 23.49], [3.9, 2.17, 23.58], [2.48, 4.3, 23.58], [1.23, 6.54, 23.5], [6.4, 2.28, 23.55], [2.88, 0.71, 13.47], [-1.31, 5.12, 13.42], [-0.44, 8.03, 13.44], [0.84, 2.9, 13.44], [1.68, 5.86, 13.43], [-6.35, 6.57, 13.46], [3.76, 3.72, 13.47], [-4.23, 4.4, 13.46], [6.73, 4.39, 13.44], [4.17, 1.96, 14.02], [-0.02, 6.33, 14.08], [7.14, 2.69, 14.11], [2.07, 4.15, 14.11], [2.93, 7.06, 14.12], [1.23, 1.21, 14.14], [5.05, 4.89, 14.12], [-2.97, 5.6, 14.13], [-0.84, 3.42, 14.08], [-2.97, 5.6, 16.01], [-0.85, 3.41, 15.99], [-0.01, 6.33, 15.99], [1.24, 1.21, 16.01], [2.09, 4.15, 16.0], [2.94, 7.06, 16.01], [4.19, 1.96, 15.98], [5.05, 4.88, 16.01], [7.15, 2.68, 16.0], [-1.7, 6.83, 16.61], [0.4, 4.63, 16.63], [1.25, 7.54, 16.62], [2.52, 2.44, 16.61], [3.36, 5.36, 16.63], [-4.65, 6.08, 16.64], [5.46, 3.16, 16.61], [-2.53, 3.9, 16.64], [-0.44, 1.71, 16.63], [-2.53, 3.9, 18.53], [-0.43, 1.7, 18.52], [0.42, 4.62, 18.53], [-4.64, 6.08, 18.53], [2.53, 2.43, 18.52], [3.37, 5.35, 18.53], [-1.69, 6.82, 18.53], [5.47, 3.16, 18.52], [1.26, 7.54, 18.52], [-1.27, 5.11, 19.16], [0.84, 2.91, 19.15], [1.68, 5.84, 19.15], [-3.37, 7.3, 19.15], [3.79, 3.65, 19.14], [-4.22, 4.38, 19.16], [-0.42, 8.03, 19.15], [-2.11, 2.19, 19.15], [-6.32, 6.57, 19.14], [6.36, 3.65, 0.91], [5.09, 5.85, 0.91], [-5.01, 5.84, 0.91], [0.03, 1.44, 0.91], [-1.24, 3.64, 0.88], [-2.47, 5.84, 0.88], [2.59, 1.44, 0.91], [1.29, 3.61, 0.91], [0.05, 5.8, 0.88], [5.14, 1.44, 0.9], [3.84, 3.63, 0.92], [2.56, 5.8, 0.92], [1.32, 8.0, 0.9], [7.67, 2.89, 2.98], [-2.45, 2.9, 2.98], [-3.71, 5.09, 2.97], [1.35, 0.7, 2.98], [0.07, 2.89, 2.98], [-1.18, 5.08, 2.96], [-2.43, 7.27, 2.97], [2.61, 2.89, 2.99], [1.34, 5.07, 2.98], [0.1, 7.26, 2.97], [5.14, 2.89, 2.98], [3.87, 5.09, 2.99], [2.61, 7.27, 2.98], [-2.41, 4.34, 5.04], [-3.66, 6.54, 5.03], [1.38, 2.15, 5.04], [0.12, 4.33, 5.05], [-1.13, 6.53, 5.04], [3.92, 2.15, 5.04], [2.65, 4.33, 5.05], [1.39, 6.52, 5.04], [6.44, 2.14, 5.04], [5.17, 4.34, 5.04], [3.92, 6.53, 5.04], [-6.2, 6.53, 5.04], [-1.14, 2.15, 5.05], [-1.11, 3.59, 7.12], [-2.36, 5.79, 7.1], [2.7, 1.41, 7.11], [1.43, 3.58, 7.13], [0.16, 5.78, 7.12], [5.22, 1.41, 7.12], [3.95, 3.58, 7.12], [2.69, 5.77, 7.11], [1.42, 7.97, 7.09], [6.46, 3.59, 7.11], [5.21, 5.78, 7.11], [-4.89, 5.8, 7.08], [0.16, 1.41, 7.1], [0.19, 2.86, 9.19], [-1.06, 5.03, 9.19], [-2.31, 7.22, 9.21], [2.75, 2.84, 9.24], [1.45, 5.01, 9.19], [0.2, 7.22, 9.17], [5.25, 2.84, 9.22], [3.98, 5.02, 9.19], [2.73, 7.24, 9.12], [7.78, 2.86, 9.13], [-2.35, 2.86, 9.18], [-3.6, 5.04, 9.14], [1.48, 0.69, 9.15], [1.4, 2.22, 11.26], [-0.96, 6.35, 11.28], [2.74, 4.34, 11.31], [1.55, 6.47, 11.17], [6.6, 2.06, 11.23], [5.35, 4.33, 11.33], [4.04, 6.5, 11.18], [-6.1, 6.53, 11.15], [-1.05, 2.14, 11.24], [-2.27, 4.33, 11.26], [-3.61, 6.47, 11.21], [4.05, 2.04, 11.56]], "top_of_the_easiest_route_A": [[-2.1, 2.19, 21.06], [-6.31, 6.56, 21.04], [0.85, 2.91, 21.06], [-4.21, 4.38, 21.06], [-3.35, 7.3, 21.06], [3.8, 3.65, 21.06], [-1.25, 5.11, 21.08], [5.92, 1.46, 21.06], [1.69, 5.83, 21.06], [-0.83, 3.4, 21.69], [1.28, 1.2, 21.67], [2.11, 4.13, 21.62], [-2.94, 5.59, 21.69], [4.23, 1.94, 21.62], [5.06, 4.87, 21.62], [0.01, 6.33, 21.69], [7.19, 2.69, 21.67], [2.94, 7.06, 21.67], [5.03, 4.46, 23.58], [3.69, 6.58, 23.55], [-6.31, 6.56, 23.5], [-1.25, 2.24, 23.5], [-2.57, 4.43, 23.49], [-3.74, 6.54, 23.5], [1.32, 2.08, 23.55], [-0.01, 4.31, 23.49], [-1.18, 6.58, 23.49], [3.9, 2.17, 23.58], [2.48, 4.3, 23.58], [1.23, 6.54, 23.5], [6.4, 2.28, 23.55], [2.93, 0.75, 13.42], [-1.27, 5.13, 13.43], [-0.42, 8.02, 13.42], [0.82, 2.96, 13.51], [1.69, 5.88, 13.48], [-6.33, 6.6, 13.45], [3.79, 3.66, 13.45], [-4.2, 4.4, 13.45], [6.73, 4.38, 13.45], [4.21, 1.95, 14.07], [-0.0, 6.34, 14.12], [7.15, 2.68, 14.1], [2.11, 4.16, 14.12], [2.96, 7.09, 14.12], [1.26, 1.24, 14.11], [5.05, 4.88, 14.11], [-2.95, 5.62, 14.11], [-0.87, 3.43, 14.12], [-2.95, 5.61, 16.0], [-0.85, 3.42, 16.02], [0.0, 6.34, 16.01], [1.26, 1.23, 16.01], [2.11, 4.15, 16.02], [2.96, 7.07, 16.01], [4.21, 1.95, 15.98], [5.06, 4.87, 16.01], [7.16, 2.68, 16.0], [-1.68, 6.82, 16.63], [0.42, 4.63, 16.64], [1.27, 7.55, 16.63], [2.53, 2.44, 16.63], [3.37, 5.37, 16.64], [-4.63, 6.1, 16.63], [5.48, 3.17, 16.62], [-2.53, 3.91, 16.64], [-0.42, 1.71, 16.63], [-2.53, 3.9, 18.54], [-0.42, 1.71, 18.52], [0.42, 4.62, 18.54], [-4.63, 6.09, 18.52], [2.54, 2.44, 18.53], [3.37, 5.36, 18.53], [-1.68, 6.82, 18.53], [5.48, 3.17, 18.52], [1.27, 7.55, 18.52], [-1.26, 5.11, 19.17], [0.85, 2.92, 19.15], [1.69, 5.85, 19.15], [-3.37, 7.3, 19.15], [3.8, 3.65, 19.14], [-4.21, 4.39, 19.16], [-0.41, 8.03, 19.15], [-2.1, 2.19, 19.15], [-6.32, 6.57, 19.14], [6.33, 3.64, 0.9], [5.06, 5.85, 0.91], [-5.03, 5.84, 0.9], [0.01, 1.43, 0.9], [-1.26, 3.63, 0.88], [-2.49, 5.84, 0.88], [2.57, 1.44, 0.91], [1.27, 3.6, 0.9], [0.03, 5.79, 0.88], [5.11, 1.44, 0.9], [3.81, 3.63, 0.92], [2.54, 5.8, 0.91], [1.3, 7.99, 0.9], [7.63, 2.88, 2.95], [-2.5, 2.88, 2.95], [-3.75, 5.08, 2.96], [1.31, 0.7, 2.97], [0.04, 2.88, 2.96], [-1.22, 5.06, 2.95], [-2.48, 7.26, 2.96], [2.57, 2.88, 2.98], [1.3, 5.06, 2.98], [0.05, 7.24, 2.95], [5.1, 2.88, 2.97], [3.83, 5.08, 2.98], [2.57, 7.26, 2.97], [-2.48, 4.3, 5.01], [-3.73, 6.52, 5.03], [1.33, 2.14, 5.04], [0.06, 4.31, 5.04], [-1.2, 6.5, 5.01], [3.85, 2.13, 5.03], [2.58, 4.32, 5.06], [1.32, 6.5, 5.03], [6.38, 2.12, 5.0], [5.1, 4.32, 5.02], [3.84, 6.52, 5.04], [-6.26, 6.52, 5.02], [-1.2, 2.14, 5.0], [-1.19, 3.56, 7.09], [-2.45, 5.72, 7.04], [2.62, 1.4, 7.12], [1.35, 3.55, 7.16], [0.08, 5.73, 7.12], [5.15, 1.37, 7.04], [3.84, 3.56, 7.13], [2.58, 5.75, 7.12], [1.34, 7.95, 7.06], [6.41, 3.6, 7.01], [5.09, 5.76, 7.1], [-4.99, 5.78, 7.09], [0.09, 1.4, 7.07], [0.05, 2.82, 9.18], [-1.19, 4.97, 9.17], [-2.37, 7.11, 9.04], [1.36, 4.94, 9.25], [0.09, 7.18, 9.12], [5.25, 2.86, 9.01], [3.81, 4.97, 9.21], [2.59, 7.21, 9.12], [7.68, 2.84, 9.07], [-2.52, 2.87, 9.13], [-3.76, 5.05, 9.14], [1.37, 0.74, 9.14], [0.98, 2.12, 11.35], [-0.11, 4.32, 11.29], [-1.33, 6.52, 11.24], [2.38, 4.49, 11.57], [1.23, 6.56, 11.22], [6.15, 2.07, 11.14], [4.93, 4.27, 11.32], [3.8, 6.56, 11.21], [-6.38, 6.51, 11.12], [-1.47, 2.07, 11.17], [-2.59, 4.35, 11.28], [-3.81, 6.64, 11.19], [3.19, 2.5, 10.3]]}, "run_times": ["search for forms and paths on the learned potential PET-MAD, 18 runs (107 to 163 atoms): 1 to 4,255 s each on 8 vCPUs (AMD EPYC, AMD EPYC 9755, Intel Xeon).", "search for forms and paths on the learned potential PET-MAD, 3 runs (162 to 164 atoms): 55 to 14,431 s each on 16 vCPUs (AMD EPYC 9755, Intel Xeon Platinum 8259CL).", "force constants on the learned potential PET-MAD, from which DFT's optimiser starts, 19 runs (162 to 163 atoms): 71 to 337 s each on 8 vCPUs (AMD EPYC 9755).", "r²SCAN relaxations of forms, paths and saddles in the DFT code, 20 runs (162 to 163 atoms): 22 to 236 s each on one H100.", "r²SCAN single point, with a search for lower electronic states, in the DFT code, 15 runs (107 to 163 atoms): 32 to 65 s each on one H100.", "PBEsol stresses of the perfect crystal, for its lattice, in the DFT code (1 atoms): 4 s on 16 vCPUs (AMD EPYC).", "PBEsol single point, with a search for lower electronic states, in the DFT code, 9 runs (107 to 163 atoms): 22 to 47 s each on one H100.", "RPBE stresses of the perfect crystal, for its lattice, in the DFT code (1 atoms): 5 s on 16 vCPUs (AMD EPYC).", "RPBE single point, with a search for lower electronic states, in the DFT code, 9 runs (107 to 163 atoms): 25 to 62 s each on one H100.", "r²SCAN single point, with a search for lower electronic states, in the DFT code (163 atoms): 45 s on one H200.", "PBEsol single point, with a search for lower electronic states, in the DFT code (163 atoms): 28 s on one H200.", "RPBE single point, with a search for lower electronic states, in the DFT code (163 atoms): 33 s on one H200.", "r²SCAN relaxations of forms, paths and saddles in the DFT code, 8 runs (107 to 108 atoms): 783 to 1,714 s each on 8 vCPUs (AMD EPYC 9755).", "r²SCAN single point, with a search for lower electronic states, in the DFT code (108 atoms): 371 s on 16 vCPUs (AMD EPYC).", "PBEsol single point, with a search for lower electronic states, in the DFT code (108 atoms): 364 s on 8 vCPUs (AMD EPYC).", "RPBE single point, with a search for lower electronic states, in the DFT code (108 atoms): 389 s on 8 vCPUs (AMD EPYC)."]}